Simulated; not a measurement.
{"formula": "Cs3NpCl6", "space_group": "C2/m", "property": "magnetic ground state among collinear orders", "method": {"name": "r²SCAN+rVV10", "program": "dft", "known_error": "On compounds of Ce, Yb and the actinides in our tests, it told rightly whether a magnet has a net moment or is an antiferromagnet in 29 of 41, and gave moments to 30 of 43 that have no magnetic order."}, "notes": ["The moments are spins alone, and a site's is that within a sphere whose radius is about 0.4 of its atom's shortest bond.", "The values with spin–orbit coupling rest on a further run, with no atom moved and the spins started along c. All the others leave it out. A small change in an actinide's spin doesn't show that the coupling matters little.", "A partly filled 5f shell has several states in r²SCAN, and a calculation can end in one that is up to 0.1 eV per atom above the lowest, with another gap and another ranking of the magnetic orders.", "The moments on neptunium are the spins alone, without the orbital moment, which opposes the spin and is usually as large or larger. The real moments on neptunium, and their order, may be quite different, or they may vanish.", "r²SCAN puts the filled 5f levels of neptunium too high and the empty ones too low, so the real gap may be much wider than r²SCAN's, as it was by 1.5 to 2 eV in our tests of three dioxides."], "caution": "Some of these results are doubtful; see the notes after them.", "values": {"magnetic_order": "ferromagnetic", "kind_of_order_is_decided_in_this_method": false, "net_moment_μB_per_formula_unit": 4.0, "magnetisation_T": 0.12, "site_moments_μB": {"Np": 3.68}, "with_spin_orbit": {"sizes_of_spin_moments_μB": {"Np": 3.55}, "net_spin_moment_μB_per_formula_unit": 3.88}, "without_it_on_the_same_k_points": {"sizes_of_spin_moments_μB": {"Np": 3.68}, "net_spin_moment_μB_per_formula_unit": 4.0}, "list_of_orders": [{"order": "parallel spins", "energy_meV_per_magnetic_atom": 0}, {"order": "spins opposed in 2/3 of the Np–Np pairs at 7.79 Å and none at 8.51 Å", "energy_meV_per_magnetic_atom": 0.2}, {"order": "spins opposed in none of the Np–Np pairs at 7.79 Å and all at 8.51 Å", "energy_meV_per_magnetic_atom": 0.4}, {"order": "spins opposed in 2/3 of the Np–Np pairs at 7.79 Å and all at 8.51 Å", "energy_meV_per_magnetic_atom": 0.5}]}, "structure": {"cell": {"a": 13.507, "b": 7.786, "c": 8.506, "beta": 120.55}, "sites": [["Cs", "2a", 0, 0, 0], ["Cs", "4i", 0.2354, 0, 0.732], ["Np", "2d", 0, 0.5, 0.5], ["Cl", "4i", 0.289, 0, 0.1814], ["Cl", "8j", 0.0767, 0.2567, 0.3561]], "relaxed_in": "r²SCAN+rVV10", "starting_structure": "a calculated one from the Alexandria database"}, "ground_state": {"method": "r²SCAN+rVV10", "program": "dft", "energy_above_hull_meV_per_atom": 47}, "notes_on_the_results": {"notes": ["By their coarse meshes of k-points, the list's energies can be several meV off.", "Another structure of this formula, one built by analogy with a form of Cs₃PrCl₆, in space group C2/c, lies 39 meV per atom below the crystal.", "The magnetic order is undecided, since the lowest states are too close to rank with confidence. One of them has opposed spins and no net moment, and the values are for another. The spins lie 7.8 Å or more apart and hardly couple, so they would be paramagnetic at all but the lowest temperatures.", "This is the lowest state found from six collinear starts. The list's distances and energies, per Np, are from rougher runs with fewer k-points, on the structure relaxed from parallel spins. With the full k-points, and relaxed only where that promised a gain, the best other state lies within 0.1 meV per Np of it."]}}